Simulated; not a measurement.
{"formula": "CaLaMn2O6", "space_group": "P2_1/m", "property": "electric field gradients and quadrupole couplings", "method": {"name": "r²SCAN+U (U = 1.7 eV on Mn)", "program": "dft", "known_error": "In our tests on 74 crystals, none a known magnet or with a U, 83 quadrupole couplings lay typically 10% from the measured ones, but small ones can be far off, and in four salts with nearly degenerate d orbitals Fe's Mössbauer splittings were mostly 1.6 to 3 times too large."}, "notes": ["The gradients are for atoms at rest. Vzz is the tensor's principal value of largest size. A coupling is the size of eQVzz/h, for the isotope's tabulated quadrupole moment Q (Stone, IAEA, INDC(NDS)-0833, 2021). A site's number counts its element's sites in the structure's order.", "The gradients are those of the magnetic state, whose order, uneven filling of the orbitals or slight distortion can give a site a gradient or an asymmetry that the structure's symmetry forbids. Where it makes a site's atoms differ, the largest is given. An NQR line leaves out the hyperfine field of that order, which would split it.", "The remaining notes are on the crystal's structure and ground state.", "r²SCAN+U can choose the wrong magnetic order, or give one to a crystal that really has none."], "caution": "Some of these results are doubtful; see the notes after them.", "structure": {"cell": {"a": 5.415, "b": 7.695, "c": 5.408, "beta": 90.02}, "sites": [["Ca", "2e", 0.0049, 0.25, 0.475], ["La", "2e", 0.4958, 0.25, 0.9798], ["Mn", "2a", 0, 0, 0], ["Mn", "2d", 0.5, 0, 0.5], ["O", "2e", 0.5661, 0.25, 0.4909], ["O", "2e", 0.947, 0.25, 0.0279], ["O", "4f", 0.2238, 0.0413, 0.7228], ["O", "4f", 0.2813, 0.0221, 0.2189]], "relaxed_in": "r²SCAN+U (U = 1.7 eV on Mn)", "starting_structure": "a calculated one from the Alexandria database"}, "values": {"sites": {"Ca": {"Vzz_1e21_V_per_m2": -3.01, "asymmetry": 0.35, "isotope": "43Ca", "quadrupole_coupling_size_MHz": 2.96, "highest_NQR_line_MHz": 0.628}, "La": {"Vzz_1e21_V_per_m2": 5.1, "asymmetry": 0.64, "isotope": "139La", "quadrupole_coupling_size_MHz": 25.4, "highest_NQR_line_MHz": 5.21}, "Mn1": {"Vzz_1e21_V_per_m2": -0.54, "asymmetry": 0.41, "Vzz_axis": "at 23° to its shortest bond (to O)", "isotope": "55Mn", "quadrupole_coupling_size_MHz": 4.29, "highest_NQR_line_MHz": 1.25}, "Mn2": {"Vzz_1e21_V_per_m2": -0.5, "asymmetry": 0.38, "Vzz_axis": "towards a neighbouring O", "isotope": "55Mn", "quadrupole_coupling_size_MHz": 3.95, "highest_NQR_line_MHz": 1.16}, "O1": {"Vzz_1e21_V_per_m2": 9.35, "asymmetry": 0.14, "isotope": "17O", "quadrupole_coupling_size_MHz": 5.79, "highest_NQR_line_MHz": 1.73}, "O2": {"Vzz_1e21_V_per_m2": 9.38, "asymmetry": 0.1, "isotope": "17O", "quadrupole_coupling_size_MHz": 5.81, "highest_NQR_line_MHz": 1.74}, "O3": {"Vzz_1e21_V_per_m2": 9.26, "asymmetry": 0.02, "isotope": "17O", "quadrupole_coupling_size_MHz": 5.73, "highest_NQR_line_MHz": 1.72}, "O4": {"Vzz_1e21_V_per_m2": 9.06, "asymmetry": 0.08, "isotope": "17O", "quadrupole_coupling_size_MHz": 5.61, "highest_NQR_line_MHz": 1.68}}}, "ground_state": {"method": "r²SCAN+U", "program": "dft", "energy_above_hull_meV_per_atom": 0, "magnetic_order": "ferromagnetic"}, "notes_on_the_results": {"notes": ["At Mn1, a coarser mesh of k-points changes the gradient by 17%.", "At Mn2, a coarser mesh of k-points changes the gradient by 15%.", "By Löwdin's projections, Mn1's d orbitals hold 5.02 electrons, and dxy + dx²−y² − (dxz + dyz)/2 − dz² is 0.00, with z along the axis of Vzz; Mn2's d orbitals hold 5.02 electrons, and dxy + dx²−y² − (dxz + dyz)/2 − dz² is 0.00, with z along the axis of Vzz. These counts move charge from anions to cations, so they compare only between sites with like neighbours, and to about 0.03 electron. A positive imbalance makes Vzz more positive, but uneven p orbitals, which aren't counted, often outweigh it.", "At Ca, La, O1, O2, O3 and O4, a coarser mesh of k-points may change the gradient by up to a quarter, or by 0.04 × 10²¹ V/m² where it is small.", "The remaining notes are on the crystal's structure and ground state.", "The electrons with a U may settle in several states, and this is the lowest that a search found in this cell.", "The crystal comes out as a metal with its U, which suits insulators: a U favours moments, and an order of charges or orbitals that would open a gap can be missed."]}, "run_times": {"this_property": ["r²SCAN+U single point with electric field gradients, 2 runs (20 atoms, spin-polarised): 70 s (392 k-points) and 1.8 min (810 k-points) on 16 vCPUs.", "r²SCAN+U single point (20 atoms, 400 k-points, spin-polarised): 91 s on 16 vCPUs (AMD EPYC).", "Together these used 71 vCPU-minutes."]}}